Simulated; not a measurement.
{"reaction": "[Ga(H₂O)₆]³⁺ + Cl⁻ ⇌ [GaCl(H₂O)₅]²⁺ + H₂O", "what": "Binding of Cl⁻, to give Ga(III) with 1 × chloride, at a net charge of +2", "ligand": {"name": "chloride", "as_a_neutral_molecule": "HCl", "SMILES_without_its_movable_protons,_and_with_its_donors_numbered": "[Cl-:1]"}, "about": "An equilibrium in water at 25 °C and infinite dilution, of the sort that decides what wet etches, cleans and polishes dissolve and keep in solution. A complex here has one central atom, and is given in its lowest form found, with whatever number of bound waters that has. Ions and ligands are crossed to fill series, so many of these species would really precipitate, polymerise or react further, or form too slowly to be seen, and none of that is considered.", "series": ["Binding of Cl⁻, to give M(III) with 1 × chloride, at a net charge of +2", "Binding of L, with a charge of −1, to give Ga(III) with 1 × L, at a net charge of +2", "Binding of Cl⁻, to give Ga(III) with n × chloride, at a net charge of +3 − n"], "method": {"solvent": "There are two models of the water, both inside a continuum. The fuller one gives each solute 12 explicit outer waters, beyond any that are bound to its centre. The other has no outer waters. The continuum has no hydrogen bonds, and hydrates small or highly charged ions too weakly, so without outer waters a reaction that neutralises charge is often too favourable by many powers of ten.", "structures": "The learned potential OrbMol-v2, with a cheap continuum and corrections from DFT, searched the number of bound waters, the donors, the protons' places, the shape and the conformation. The lowest forms were then relaxed in B3LYP-D4 by PySCF, in C-PCM water with SMD's radii, with def2-SVP on H to F, def2-TZVP on heavier atoms (less the main groups' f functions), and diffuse functions on N, chalcogens and halogens. They were ranked by their free energy in ωB97M-V, the main method, less 8 kJ/mol for each bound water, which is our estimate of its gain from outer waters. The lowest was given outer waters, as were any close second and any likely form with one or two more bound waters, which may last only among outer ones. The lowest of those was then taken, by that method and the potential's vibrations, or by DFT's own where those were in doubt. It's used in every method. The model with no outer waters uses the form from which that cluster was begun, which needn't be its own lowest. Except under its clusters, a species is described below as it is with no outer waters.", "outer_waters": "The learned potential searched about 250 arrangements of the outer waters on that form, and B3LYP-D4 relaxed the whole of the likeliest cluster in which the solute keeps its protons and ligands. Its vibrations are from one-sided differences of DFT's forces, less the potential's estimate of their anharmonic error. A solute X has the chemical potential of X(H₂O)₁₂, less that of (H₂O)₁₂ at a twelfth of the liquid's concentration. One minimum so stands for the liquid's many arrangements. Bound waters may come off as it relaxes, which leaves more than 12 outer ones, and those further ones are subtracted at water's own chemical potential. The solute's conformation isn't searched again among the waters, so it may keep an inner hydrogen bond that they would really open. A free ligand, or an ion with only water's ligands, usually has the mean of two or three independent searches. Any CCSD(T) value with outer waters is ωB97M-V's, plus what CCSD(T) changes in the reaction without them, in which each proton is for this counted as H₃O⁺ less H₂O. There is none if a species has another form among the waters.", "free_energies": "All methods share the terms for nuclear motion: a rigid rotor with B3LYP-D4's unscaled harmonic vibrations, from differences of its forces, with Grimme's free-rotor entropy for modes under about 100 cm⁻¹. Small imaginary wavenumbers, which waters' nearly free turns often give, count as real. The terms include the spin's multiplicity and the symmetry number, which for a complex and its clusters is that of its donors on the nearest ideal polyhedron, halved if it's chiral and its ligand isn't. A linear complex has the whole molecule's, if that is larger. Other forms, conformers and orbital degeneracy aren't counted. Solutes are at 1 mol/L, and water is the pure liquid.", "energies": "Final energies are single points by PySCF, in the def2-TZVPD basis with density fitting, in SMD's continuum of water at 25 °C, with SMD18's radii for Br and I and at least 2 Å for each metal. Elements past Kr have def2's scalar-relativistic core potentials, and there is no other relativity, no spin–orbit coupling and no counterpoise correction. The second continuum is C-PCM, with 1.2 times the van der Waals radii (1.32 Å for H, and at least 2.4 Å for metals) and no surface tensions. The values in a vacuum are on the same structures. There most ions with two or more negative charges don't bind their last electrons, which only the basis holds in. CCSD(T) is a composite estimate of its basis limit in a vacuum, with ωB97M-V's solvation energy added: Hartree–Fock in quadruple zeta, MP2's correlation extrapolated from triple and quadruple zeta (both by PySCF), and Psi4's DLPNO-CCSD(T) less its local MP2 in triple zeta, with its normal cut-offs, but for a tight one on pairs and looser ones on triples. The bases are jun-cc-pV(n+d)Z for H, B to F and Al to Cl, cc-pwCVnZ for the d block, and aug-cc-pwCVnZ less its highest diffuse shell for the heavier p block, with core potentials from Cu on. The d block's outer cores and the heavier p block's d shells are correlated, and other cores are frozen. On 14 small reactions of ours, the local approximation was 0.014 eV (0.6% of their mean size) from canonical CCSD(T) on average, and at most 0.04 eV (3%), and bound every complex a little too weakly.", "water": "With outer waters, a water molecule's chemical potential is the step from (H₂O)₁₂ to (H₂O)₁₃, by the means of about 16 searches of each. Without them, it's that of one molecule in the continuum, at 55.34 mol/L.", "properties": "Charges, spins and Wiberg's bond orders are of ωB97M-V's orbitals in SMD, in intrinsic atomic orbitals that are built on the free atoms' Hartree–Fock orbitals. The frontier levels are that calculation's too, where the lowest empty one is often a diffuse state, and the dipole is about the centre of mass.", "tests": "Of 464 species that were searched again with twice the starts, 13 came out over 14 kJ/mol lower with outer waters, which is 2.5 powers of ten in a constant, and 13 as much higher. The largest fall was 25 kJ/mol. Of 925 searches of outer waters on ions that had several, 1 ended over 25 kJ/mol above their middle one, or the lower of two. Such a stray is left out, but wouldn't be noticed in a complex with a ligand, which nearly always has only one. In 189 reactions with no outer waters, ωB97M-V/def2-QZVPPD was 2.9 kJ/mol from the main method on average (4.2% of their free energies' mean size). In 189 reactions with no outer waters, ωB97M-V by Psi4 was 0.9 kJ/mol from the main method on average (1.3% of their free energies' mean size).", "runs": "The runs below include those on rival forms, whose warnings needn't apply to the forms that are used."}, "results": [{"model": "with 12 outer waters", "equation": "[Ga(H₂O)₆]³⁺ + Cl⁻ ⇌ [GaCl(H₂O)₅]²⁺ + H₂O", "known_error": "Against 553 binding constants that were measured, or follow from measured constants, ωB97M-V's values with 12 outer waters were 2.5 powers of ten off on average (50% of their mean size), with a mean error of +1.8. The other methods' average misses were: PBE0-D3(BJ) 3.3, r²SCAN-D4 2.9, CCSD(T) 2.5 (on 131). Between like-charged cases that differ only in the ion or the ligand, the 2741 changes were off by 67% of their measured mean size, and 92% of the 1754 of a power of ten or more had the right sign. Within one oxidation state, the 2708 changes were off by 67% of their measured mean size, and 92% of the 1736 of a power of ten or more had the right sign. The check of ωB97M-V, whose marks were 2 powers of ten, 50% and 85%, was missed. For the 270 with a ligand that we class, like this one, as binding by one donor, the mean error was +0.3, with a standard deviation of 1.9. For the 51 with this case's charges, the mean error was +0.3, with a standard deviation of 2.1. For the 7 with this ion, the mean error was +3.3, with a standard deviation of 3.2. For the 39 with this ligand, the mean error was −1.0, with a standard deviation of 2.0.", "scatter": "Independent searches of one solute's outer waters scatter by about 6 kJ/mol, which here is a standard deviation of about 1.3 in the value.", "log₁₀ K of binding": {"ωB97M-V": -3.6, "PBE0-D3(BJ)": -3.3, "r²SCAN-D4": -4.1, "CCSD(T)": -1.7}, "agreement": "The 4 methods agree in sign, and span 2.4, or 67% of ωB97M-V's value. They share the structures and the model of the water, whose errors aren't in that spread."}, {"model": "with no outer waters", "equation": "[Ga(H₂O)₆]³⁺ + Cl⁻ ⇌ [GaCl(H₂O)₅]²⁺ + H₂O", "known_error": "Against 553 binding constants that were measured, or follow from measured constants, ωB97M-V's values with no outer waters were 9.3 powers of ten off on average (185% of their mean size), with a mean error of +9.3. The other methods' average misses were: PBE0-D3(BJ) 10.0, r²SCAN-D4 10.1, LC-ωPBE-D3(BJ) 10.4, CCSD(T) 9.1 (on 188). Between like-charged cases that differ only in the ion or the ligand, the 2741 changes were off by 121% of their measured mean size, and 93% of the 1754 of a power of ten or more had the right sign. Within one oxidation state, the 2708 changes were off by 120% of their measured mean size, and 93% of the 1736 of a power of ten or more had the right sign. The check of ωB97M-V, whose marks were 2 powers of ten, 50% and 85%, was missed. For the 270 with a ligand that we class, like this one, as binding by one donor, the mean error was +6.9, with a standard deviation of 5.1. For the 51 with this case's charges, the mean error was +10.5, with a standard deviation of 5.4. For the 7 with this ion, the mean error was +16.2, with a standard deviation of 8.6. For the 39 with this ligand, the mean error was +8.3, with a standard deviation of 4.2.", "log₁₀ K of binding": {"ωB97M-V": 11.7, "PBE0-D3(BJ)": 12.4, "r²SCAN-D4": 12.0, "LC-ωPBE-D3(BJ)": 12.3, "CCSD(T)": 13.5}, "agreement": "The 5 methods agree in sign, and span 1.8, or 15% of ωB97M-V's value. They share the structures and the model of the water, whose errors aren't in that spread.", "in_another_continuum": {"ωB97M-V in C-PCM": 14.2}}], "free_energy's_parts_kJ_per_mol": {"ωB97M-V energy in a vacuum": -1282.4, "ωB97M-V SMD solvation": 1226.6, "B3LYP-D4 nuclear motion, with spin and symmetry": -10.7, "total with no outer waters": -66.5, "ωB97M-V change to the model with outer waters": 86.8, "total with 12 outer waters": 20.3}, "species": [{"species": "[Ga(H₂O)₆]³⁺", "spin": "singlet", "coordination_number": 6, "shape": "octahedral", "bonds_to_the_centre": [{"donor": "H₂O", "B3LYP-D4_lengths_Å": [1.991, 1.992, 1.993, 1.997, 1.997, 1.997], "ωB97M-V_bond_orders": [0.4, 0.4, 0.4, 0.41, 0.41, 0.41]}], "ωB97M-V_charges_e": {"Ga": 1.45, "H₂O, on average": 0.26}, "most_positive_proton": {"on": "O", "ωB97M-V_charge_e": 0.459, "B3LYP-D4_bond_length_Å": 0.974}, "ωB97M-V_levels_eV": {"highest filled": -13.334, "lowest empty": 0.024}, "ωB97M-V_dipole_D": 5.44, "ωB97M-V_SMD_solvation_energy_kJ_per_mol": -2002.0, "CCSD_T1_diagnostic": 0.0099, "B3LYP-D4_zero_point_energy_kJ_per_mol": 399.4, "symmetry_number": 24, "searched": {"relaxations by the learned potential": 264, "constitutions ranked by DFT": 7, "forms that DFT began to relax": 4}, "its_clusters_with_outer_waters": [{"hydrogen_bonds_given_to_the_outer_waters": 12, "hydrogen_bonds_taken_from_them": 1, "ωB97M-V_charge_on_them_e": 1.03, "B3LYP-D4_bonds_to_the_centre_Å": {"H₂O": [1.981, 1.985, 1.989, 1.994, 2.031, 2.034]}, "ωB97M-V_chemical_potential_less_that_with_no_outer_waters_kJ_per_mol": -91.6}, {"hydrogen_bonds_given_to_the_outer_waters": 12, "hydrogen_bonds_taken_from_them": 2, "ωB97M-V_charge_on_them_e": 1.04, "B3LYP-D4_bonds_to_the_centre_Å": {"H₂O": [1.981, 1.982, 1.991, 1.997, 2.013, 2.026]}, "ωB97M-V_chemical_potential_less_that_with_no_outer_waters_kJ_per_mol": -92.7}, {"hydrogen_bonds_given_to_the_outer_waters": 12, "hydrogen_bonds_taken_from_them": 1, "ωB97M-V_charge_on_them_e": 1.04, "B3LYP-D4_bonds_to_the_centre_Å": {"H₂O": [1.988, 1.988, 1.991, 1.993, 2.008, 2.031]}, "ωB97M-V_chemical_potential_less_that_with_no_outer_waters_kJ_per_mol": -103.5}]}, {"species": "Cl⁻", "spin": "singlet", "ωB97M-V_most_negative_donor's_charge_e": -1.0, "ωB97M-V_levels_eV": {"highest filled": -8.9, "lowest empty": 2.17}, "ωB97M-V_dipole_D": 0.0, "ωB97M-V_SMD_solvation_energy_kJ_per_mol": -269.7, "CCSD_T1_diagnostic": 0.0066, "B3LYP-D4_zero_point_energy_kJ_per_mol": 0.0, "symmetry_number": 1, "its_clusters_with_outer_waters": [{"hydrogen_bonds_given_to_the_outer_waters": 0, "hydrogen_bonds_taken_from_them": 4, "ωB97M-V_charge_on_them_e": -0.25, "ωB97M-V_chemical_potential_less_that_with_no_outer_waters_kJ_per_mol": -32.2}, {"hydrogen_bonds_given_to_the_outer_waters": 0, "hydrogen_bonds_taken_from_them": 4, "ωB97M-V_charge_on_them_e": -0.27, "ωB97M-V_chemical_potential_less_that_with_no_outer_waters_kJ_per_mol": -30.5}, {"hydrogen_bonds_given_to_the_outer_waters": 0, "hydrogen_bonds_taken_from_them": 4, "ωB97M-V_charge_on_them_e": -0.26, "ωB97M-V_chemical_potential_less_that_with_no_outer_waters_kJ_per_mol": -31.9}]}, {"species": "[GaCl(H₂O)₅]²⁺", "spin": "singlet", "coordination_number": 6, "shape": "octahedral", "opposite_each_other": ["Cl and H₂O", "H₂O and H₂O", "H₂O and H₂O"], "bonds_to_the_centre": [{"donor": "Cl", "B3LYP-D4_lengths_Å": [2.242], "ωB97M-V_bond_orders": [0.8]}, {"donor": "H₂O", "B3LYP-D4_lengths_Å": [2.024, 2.025, 2.032, 2.041, 2.042], "ωB97M-V_bond_orders": [0.38, 0.38, 0.37, 0.36, 0.36]}], "ωB97M-V_charges_e": {"Ga": 1.24, "Cl": -0.45, "H₂O, on average": 0.24}, "most_positive_proton": {"on": "O", "ωB97M-V_charge_e": 0.455, "B3LYP-D4_bond_length_Å": 0.974}, "ωB97M-V_levels_eV": {"highest filled": -10.993, "lowest empty": 0.122}, "ωB97M-V_dipole_D": 13.76, "ωB97M-V_SMD_solvation_energy_kJ_per_mol": -1014.2, "CCSD_T1_diagnostic": 0.0104, "B3LYP-D4_zero_point_energy_kJ_per_mol": 334.7, "symmetry_number": 4, "searched": {"relaxations by the learned potential": 264, "constitutions ranked by DFT": 5, "forms that DFT began to relax": 10}, "other_forms": [{"form": "[GaCl(H₂O)₄]²⁺", "spin": "singlet", "shape": "trigonal bipyramidal", "donors": {"Cl": 1, "H₂O": 4}, "free_energy_above_it_with_no_outer_waters_kJ_per_mol": {"ωB97M-V": 27.3, "PBE0-D3(BJ)": 24.0, "r²SCAN-D4": 31.0, "LC-ωPBE-D3(BJ)": 22.4}}], "B3LYP-D4_harmonic_wavenumbers_cm⁻¹": "68 96 114 119 137 142 164 171 185 188 190 208 212 241 286 320 366 388 391 412 447 474 487 503 539 708 724 728 743 746 1582 1585 1591 1594 1598 3710 3713 3714 3716 3722 3783 3786 3786 3787 3793", "B3LYP-D4_atoms_Å": "Ga 0.000 0.000 0.000; Cl 1.174 -1.800 0.641; O -0.214 -0.621 -1.914; O -1.810 -0.837 0.393; O 1.593 1.153 -0.548; O -1.068 1.629 -0.611; O -0.001 0.834 1.846; H 0.504 -1.156 -2.297; H 0.696 0.557 2.467; H -0.590 2.477 -0.619; H 2.273 1.305 0.132; H -2.455 -0.826 -0.337; H -1.922 1.790 -0.172; H -0.436 0.064 -2.570; H -0.050 1.806 1.891; H -2.274 -0.496 1.179; H 2.063 0.867 -1.352", "its_clusters_with_outer_waters": [{"hydrogen_bonds_given_to_the_outer_waters": 9, "hydrogen_bonds_taken_from_them": 1, "ωB97M-V_charge_on_them_e": 0.75, "B3LYP-D4_bonds_to_the_centre_Å": {"Cl": [2.284], "H₂O": [2.024, 2.026, 2.027, 2.04, 2.047]}, "ωB97M-V_chemical_potential_less_that_with_no_outer_waters_kJ_per_mol": -49.7}], "the_first_cluster's_B3LYP-D4_atoms_Å": "Ga 0.000 0.000 0.000; Cl 1.310 -1.310 1.337; O 0.207 -1.239 -1.608; O -1.724 -0.977 0.425; O 1.569 1.131 -0.603; O -1.113 1.240 -1.189; O -0.434 1.246 1.534; H 0.771 -0.828 -2.321; H 0.295 1.889 1.821; H -0.689 1.549 -2.042; H 1.410 2.115 -0.602; H -2.088 -1.403 -0.397; H -2.048 0.964 -1.416; H -0.680 -1.454 -1.999; H -1.229 1.784 1.385; H -2.456 -0.388 0.756; H 1.846 0.890 -1.527; O 1.777 0.250 -3.130; H 2.507 0.060 -3.768; H 1.187 0.932 -3.522; O -3.810 0.598 1.084; H -3.609 1.442 1.520; H -4.504 0.190 1.627; O 1.452 2.934 2.156; H 1.456 3.432 1.306; H 1.200 3.578 2.837; O -1.615 3.894 -0.620; H -1.496 2.917 -0.644; H -1.966 4.092 0.262; O -0.083 2.211 -3.442; H -0.874 2.433 -4.005; H 0.325 3.063 -3.222; O -3.678 0.761 -1.720; H -3.946 0.725 -0.778; H -3.860 1.683 -2.014; O 1.160 3.786 -0.432; H 0.208 4.010 -0.556; H 1.667 4.411 -0.973; O -2.387 -1.724 -2.068; H -2.962 -0.954 -2.242; H -2.839 -2.528 -2.424; O 3.840 -0.369 -4.811; H 4.464 0.359 -4.960; H 3.558 -0.634 -5.702; O -3.691 3.434 -2.456; H -4.433 4.057 -2.422; H -3.027 3.762 -1.805; O -2.332 2.860 -4.781; H -2.764 2.105 -5.207; H -2.901 3.082 -4.004; O -3.532 -4.014 -3.010; H -4.483 -4.095 -2.832; H -3.456 -4.111 -3.973"}], "run_times": ["a search by a learned potential (OrbMol-v2, with a cheap continuum), with single points by B3LYP-D4 in C-PCM water in PySCF, 3 runs (3 to 22 atoms): 18 to 231 s each on 8 vCPUs (AMD EPYC).", "relaxation of the likeliest forms by B3LYP-D4 in C-PCM water, in PySCF, 3 runs (14 to 19 atoms): 287 to 320 s each on 8 vCPUs (AMD EPYC).", "a search by a learned potential (OrbMol-v2, with a cheap continuum), with single points and forces by B3LYP-D4 in C-PCM water in PySCF, 2 runs (17 to 22 atoms): 124 to 146 s each on 8 vCPUs (AMD EPYC, Intel Xeon).", "relaxation of the likeliest forms by B3LYP-D4 in C-PCM water, in PySCF (3 atoms): 17 s on 4 vCPUs (AMD EPYC).", "vibrations by B3LYP-D4 in C-PCM water, in PySCF (3 atoms): 5 s on 4 vCPUs (AMD EPYC).", "def2-TZVPD single points in PySCF, in four functionals in SMD water, and in ωB97M-V also in C-PCM and a vacuum, 11 runs (1 to 19 atoms): 9 to 355 s each on 4 vCPUs (AMD EPYC, Intel Xeon).", "vibrations by B3LYP-D4 in C-PCM water, in PySCF, 3 runs (14 to 19 atoms): 120 to 291 s each on 16 vCPUs (AMD EPYC, Intel Xeon).", "a search of outer waters by a learned potential (OrbMol-v2, with a cheap continuum), 7 runs (37 to 55 atoms): 419 to 1,112 s each on 32 vCPUs (AMD EPYC, Intel Xeon).", "relaxation with outer waters by B3LYP-D4 in C-PCM water, in PySCF, 7 runs (37 to 55 atoms): 310 to 1,030 s each on 16 vCPUs (AMD EPYC, Intel Xeon).", "vibrations with outer waters by B3LYP-D4 in C-PCM water, in PySCF, 11 runs (37 to 55 atoms): 642 to 2,632 s each on 32 vCPUs (AMD EPYC, Intel Xeon).", "def2-TZVPD single points in PySCF, in three functionals in SMD water, 4 runs (53 to 55 atoms): 912 to 1,173 s each on 16 vCPUs (AMD EPYC).", "single point by B3LYP-D4 in C-PCM water, in PySCF (1 atoms): 11 s on 4 vCPUs (AMD EPYC).", "def2-TZVPD single points in PySCF, in three functionals in SMD water, 3 runs (37 atoms): 535 to 639 s each on 8 vCPUs (AMD EPYC, Intel Xeon)."]}